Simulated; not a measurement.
{"formula": "Sr2(O2)F2", "space_group": "C2/m", "property": "electric field gradients and quadrupole couplings", "method": {"name": "r²SCAN", "program": "dft", "known_error": "In our tests on 74 crystals, 83 quadrupole couplings of various elements lay typically 10% from the measured ones, and within 25% four times in five, though small ones can be far off."}, "notes": ["The gradients are for atoms at rest. Vzz is the tensor's principal value of largest size. A coupling is the size of eQVzz/h, for the isotope's tabulated quadrupole moment Q (Stone, IAEA, INDC(NDS)-0833, 2021).", "The remaining notes are on the crystal's structure and ground state.", "The gap in r²SCAN is typically 20 to 30% too narrow, by our tests."], "caution": "Some of these results are doubtful; see the notes after them.", "values": {"sites": {"Sr": {"Vzz_1e21_V_per_m2": 3.38, "asymmetry": 0.39, "isotope": "87Sr", "quadrupole_coupling_size_MHz": 24.9, "highest_NQR_line_MHz": 4.1}, "O": {"Vzz_1e21_V_per_m2": 30.2, "asymmetry": 0.07, "Vzz_axis": "along b (towards a neighbouring O)", "isotope": "17O", "quadrupole_coupling_size_MHz": 18.7, "highest_NQR_line_MHz": 5.6}, "F": {"Vzz_1e21_V_per_m2": -0.96, "asymmetry": 0.85}}}, "structure": {"cell": {"a": 6.43, "b": 4.43, "c": 6.546, "beta": 93.71}, "sites": [["Sr", "4i", 0.1983, 0, 0.7594], ["O", "4g", 0, 0.3318, 0], ["F", "4i", 0.1845, 0, 0.3753]], "relaxed_in": "r²SCAN", "starting_structure": "a calculated one from the Open Quantum Materials Database"}, "ground_state": {"method": "r²SCAN", "program": "dft", "energy_above_hull_meV_per_atom": 22, "magnetic_order": "none"}, "notes_on_the_results": {"notes": ["By Löwdin's projections, O's p orbital along the axis of Vzz holds 1.04 electrons, and the two across it 1.82 each on average. These counts move charge from anions to cations, so they compare only between sites with like neighbours, and to about 0.03 electron. In our tests such counts followed large changes of a gradient, but not always those of about 10%.", "Where the asymmetry is near 1, Vzz's sign and axis say little."]}, "run_times": {"this_property": ["r²SCAN single point with electric field gradients (6 atoms, 420 k-points): 6 s on 4 vCPUs (AMD EPYC).", "r²SCAN single point (6 atoms, 420 k-points): 9 s on 4 vCPUs (AMD EPYC).", "Together these used 60 vCPU-seconds."]}}